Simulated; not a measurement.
{"formula": "ZnNi2TeO6", "space_group": "Pnnm", "property": "orbital make-up of the electronic states", "method": {"name": "r²SCAN+U (U = 2.4 eV on Ni), with Löwdin's projections of the states", "program": "our DFT code", "known_error": "In our tests on eleven compounds of Cr to Ni, VASP's U, which acts on other orbitals than our DFT code's, gave the d states 1 to 9 points more of the valence edge, in one made the lowest empty state another band's, and moved the d states' centre up by up to 0.4 eV and the anion's p down by up to 0.6 in the five where those were compared, while another choice of orbitals often changes a share by 10 to 60% of itself."}, "notes": ["Our DFT code projects the states on free atoms' orbitals, made orthogonal by Löwdin's method, and our own script averages over energy, so counts and shares are approximate.", "A shell's centre is the mean energy of the middle 80% of its filled states, over all its element's atoms, and its marks are the means around their 10% and 90% points. Its count includes its share of the bonds, so a formally empty shell has one too.", "What a shell has below the lowest energy that is counted, as in the 2s bands of N, O and F, is left out, so its count can be short.", "In our tests against measurement (in arXiv:1505.05245 and arXiv:2007.11150), r²SCAN put the d states of Zn and Cd 1.6 to 3.2 eV too high.", "Energies are from the valence-band top, and states are counted down to −12 eV, or −17 for Zn 3d and Te 5s. A shell may have gaps between its marks, so its centre is a mean and needn't be a level. Weight in a distant band can pull a mark far out, and the centre too.", "The U lowers the filled states of the shell that it acts on and raises the empty ones, so these figures depend on its size.", "The shares of the highest filled and the lowest empty state are means over any states that are degenerate with them. Those within 0.3 eV can differ, since a flatter band nearby can outweigh that state.", "These states are calculated without spin–orbit coupling, which would split Te 5p.", "The remaining notes are on the crystal's structure and ground state.", "In our tests on oxides of divalent Mn or Ni, the gap in r²SCAN with a U was mostly too narrow, by up to 1.8 eV.", "r²SCAN+U can choose the wrong magnetic order, or give one to a crystal that really has none."], "caution": "Some of these results are doubtful; see the notes after them.", "structure": {"cell": {"a": 5.034, "b": 5.146, "c": 8.424}, "sites": [["Zn", "2a", 0, 0, 0], ["Ni", "4f", 0, 0.5, 0.3], ["Te", "2b", 0, 0, 0.5], ["O", "4g", 0.3094, 0.1757, 0], ["O", "8h", 0.2222, 0.1661, 0.3421]], "relaxed_in": "r²SCAN+U (U = 2.4 eV on Ni)", "starting_structure": "a calculated one from the Alexandria database"}, "values": {"filled_shells": {"Zn 3d": {"electrons_per_atom": 9.9, "centre_eV": -5.48, "lower_mark_eV": -6.5, "upper_mark_eV": -3.7}, "Ni 3d": {"electrons_per_atom": 8.2, "centre_eV": -2.51, "lower_mark_eV": -5.0, "upper_mark_eV": -0.7}, "Te 5s": {"electrons_per_atom": 0.7, "centre_eV": -10.02, "lower_mark_eV": -10.5, "upper_mark_eV": -5.9}, "Te 5p": {"electrons_per_atom": 1.2, "centre_eV": -5.88, "lower_mark_eV": -7.8, "upper_mark_eV": -2.8}, "O 2p": {"electrons_per_atom": 5.2, "centre_eV": -3.16, "lower_mark_eV": -6.6, "upper_mark_eV": -0.6}}, "shares_within_0.3_eV_of_the_valence_band_top_percent": {"O 2p": 69, "Ni 3d": 29, "the rest": 1}, "shares_within_0.3_eV_of_the_conduction_band_bottom_percent": {"O 2p": 23, "Te 5s": 18, "Ni 3d": 1, "Zn 3d": 1, "the rest": 57}, "shares_of_the_highest_filled_state_percent": {"O 2p": 64, "Ni 3d": 34, "the rest": 2}, "shares_of_the_lowest_empty_state_percent": {"O 2p": 19, "Te 5s": 17, "Zn 3d": 1, "Ni 3d": 1, "the rest": 61}}, "ground_state": {"method": "r²SCAN+U", "program": "our DFT code", "energy_above_hull_meV_per_atom": 58, "magnetic_order": "antiferromagnetic"}, "notes_on_the_results": {"notes": ["The rest of the states lies in shells that aren't named, such as most elements' outer s, or in no orbital, as between the atoms. At the conduction-band bottom it is so large that the named shells are a poor description. Most metals' empty p shells aren't projected on, so their neighbours' counts and shares take in part of that weight."]}, "run_times": {"this_property": ["Our DFT code, r²SCAN+U single point with density of states (20 atoms, 75 k-points, 847-point k-mesh for the density of states, spin-polarised): 1.8 min on 16 vCPUs (AMD EPYC)."]}}